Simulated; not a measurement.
{"formula": "Ac2Fe3CoSi4", "space_group": "P-4m2", "property": "orbital make-up of the electronic states", "method": {"name": "r²SCAN, with Löwdin's projections of the states", "program": "our DFT code", "known_error": "In our tests on 61 crystals, our DFT code and VASP agreed within 0.05 eV on a centre and 1 point on a share nine times in ten, but another choice of orbitals often changes a share by 10 to 60% of itself, and typically moves a centre by 0.1 eV, or by 0.3 for an early metal's d and 0.7 for a metal's p."}, "notes": ["Our DFT code projects the states on free atoms' orbitals, made orthogonal by Löwdin's method, and our own script averages over energy, so counts and shares are approximate.", "A shell's centre is the mean energy of the middle 80% of its filled states, over all its element's atoms, and its marks are the means around their 10% and 90% points. Its count includes its share of the bonds, so a formally empty shell has one too.", "Energies are from the Fermi level, and states are counted down to −12 eV, or −17 for Ac 6d and Si 3p. A shell may have gaps between its marks, so its centre is a mean and needn't be a level. Weight in a distant band can pull a mark far out, and the centre too.", "Densities of states are of both spins, and are converged to about 5%, except beside narrow peaks and in dips. Those at the Fermi level are averaged over about 0.1 eV, so beside a steep edge they take in its tail.", "The rest of the states lies in shells that aren't named, such as most elements' outer s, or in no orbital, as between the atoms. Most metals' empty p shells aren't projected on, so their neighbours' counts and shares take in part of that weight.", "The d shell of Ac is wide enough to take in part of the neighbours' states, so its weight in the filled states and at the Fermi level can be too high.", "The f shell of Ac is empty in the free atom, so its count is mixed in from other states, and its weight in the filled states and at the Fermi level depends much on the projection.", "The values leave out spin–orbit coupling.", "The remaining notes are on the crystal's structure and ground state.", "r²SCAN puts the magnetic metals Cr, Fe and Co too low in energy beside many of their compounds, so one that has been made can seem unstable, most of all where that element is among its competing phases.", "r²SCAN can give a metal moments that are too large, or that the real one lacks, and can choose the wrong order."], "caution": "The crystal's structure or ground state is in some doubt; see the notes after the results.", "structure": {"cell": {"a": 4.146, "c": 10.55}, "sites": [["Ac", "2g", 0, 0.5, 0.2507], ["Fe", "1a", 0, 0, 0], ["Fe", "1b", 0.5, 0.5, 0], ["Fe", "1c", 0.5, 0.5, 0.5], ["Co", "1d", 0, 0, 0.5], ["Si", "2g", 0, 0.5, 0.5994], ["Si", "2g", 0, 0.5, 0.8943]], "relaxed_in": "r²SCAN", "starting_structure": "a guess, made by putting other elements into another crystal's structure, and relaxing or resizing it with learned potentials"}, "values": {"filled_shells": {"Ac 6d": {"electrons_per_atom": 2.4, "centre_eV": -3.14, "lower_mark_eV": -8.3, "upper_mark_eV": -0.5}, "Ac 5f": {"electrons_per_atom": 0.5, "centre_eV": -3.26, "lower_mark_eV": -7.9, "upper_mark_eV": -0.5}, "Fe 3d": {"electrons_per_atom": 6.8, "centre_eV": -2.27, "lower_mark_eV": -4.0, "upper_mark_eV": -0.5}, "Co 3d": {"electrons_per_atom": 7.9, "centre_eV": -2.15, "lower_mark_eV": -3.7, "upper_mark_eV": -0.8}, "Si 3p": {"electrons_per_atom": 3.0, "centre_eV": -3.02, "lower_mark_eV": -6.0, "upper_mark_eV": -1.0}}, "states_at_the_fermi_level_per_eV_per_atom": 0.52, "mean_states_per_eV_per_atom_in_ranges_from_the_fermi_level": {"−1.5 to 0 eV": 0.91, "−0.3 to 0 eV": 0.52, "0 to 0.3 eV": 0.5, "0 to 1.5 eV": 0.62}, "shares_at_the_fermi_level_percent": {"Fe 3d": 48, "Ac 6d": 16, "Si 3p": 14, "Co 3d": 10, "Ac 5f": 3, "the rest": 9}, "states_at_the_fermi_level_per_eV_per_atom_of_its_element": {"Ac 6d": 0.4, "Ac 5f": 0.09, "Fe 3d": 0.83, "Co 3d": 0.53, "Si 3p": 0.17}}, "ground_state": {"method": "r²SCAN", "program": "our DFT code", "energy_above_hull_meV_per_atom": 42, "magnetic_order": "antiferromagnetic"}, "notes_on_the_results": {"notes": ["Within 1.5 eV of the Fermi level the density of states, per eV and atom and averaged over about 0.1 eV, is highest (1.35) at −1.20 eV. It stays above half of that from −2.03 to −0.28 eV, which reaches beyond those 1.5 eV. Within 1.5 eV of the Fermi level it is lowest (0.48) at +0.75 eV.", "The remaining notes are on the crystal's structure and ground state.", "In its magnetic order, a distortion strains the crystal by up to 0.5%, which is averaged out in the structure that is given."]}, "run_times": {"this_property": ["Our DFT code, r²SCAN single point with density of states (20 atoms, 144 k-points, 847-point k-mesh for the density of states, spin-polarised): 3.6 min on 16 vCPUs (Intel Xeon)."]}}